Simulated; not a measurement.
{"formula": "MgPdSi2", "space_group": "P2_1/m", "property": "plasma frequency and Fermi velocity", "method": {"name": "r²SCAN", "program": "The DFT code and BoltzTraP2 26.3.1", "known_error": "In our tests on 28 metals, its plasma frequencies missed the measured ones by 13% in the median and were mostly too high, most of all in the magnets Fe and FeSn, at 1.7 and 2.6 times the measured."}, "notes": ["BoltzTraP2 interpolated the bands from 1134 irreducible k-points. The sums over the Fermi surface are at 300 K, without spin–orbit coupling. The plasma frequency is Drude's, unscreened. All electrons are taken to have one mean free path λ, which isn't calculated. Correlations that make electrons heavier are left out."], "values": {"plasma_frequency_eV": 5.4, "rms_fermi_velocity_1e5_m_per_s": 9.09, "resistivity_times_mean_free_path_1e-16_ohm_m2": 15.7, "lowest_plasma_frequency_eV": 2.66, "highest_plasma_frequency_eV": 6.44, "resistivity_times_mean_free_path_along_best_axis_1e-16_ohm_m2": 11.0, "resistivity_times_mean_free_path_along_worst_axis_1e-16_ohm_m2": 62.2}, "structure": {"cell": {"a": 3.814, "b": 3.69, "c": 9.406, "beta": 96.35}, "sites": [["Mg", "2e", 0.1575, 0.25, 0.2127], ["Pd", "2e", 0.3, 0.25, 0.6767], ["Si", "2e", 0.4055, 0.25, 0.932], ["Si", "2e", 0.7509, 0.25, 0.5022]], "relaxed_in": "r²SCAN", "starting_structure": "a calculated one from the Alexandria database"}, "ground_state": {"method": "r²SCAN", "program": "dft", "energy_above_hull_meV_per_atom": 111, "magnetic_order": "none"}, "notes_on_the_results": {"notes": ["The plasma frequency is 6.44 eV along b, 6.24 at 2° from a and 2.66 at 2° from the normal to the ab plane, with a root mean square of 5.40. On their own k-mesh, these sums have 0.22 states per eV and atom at the Fermi level.", "The resistivity times λ is 11.0 × 10⁻¹⁶ Ω m² along b, 11.9 along a and 62.2 normal to the ab plane, with a harmonic mean of 15.7."]}, "run_times": {"this_property": ["r²SCAN single point with band energies, 5 runs (8 atoms, 336 k-points): from 7 s (bands at 167 k-points) to 20 s (bands at 1,134 k-points) on 16 vCPUs, summing to 57 s.", "BoltzTraP2, band interpolation and Boltzmann transport, 3 runs (8 atoms, 4 bands): from 7 s (167 irreducible k-points) to 11 s (1,134 irreducible k-points) on 4 vCPUs (Intel Xeon), summing to 26 s.", "Together these used 17 vCPU-minutes."]}}